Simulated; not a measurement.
{"formula": "SrCaTi2Ge2O10", "space_group": "P2_1", "property": "phonon spectrum", "method": {"name": "harmonic phonons by finite displacements in r²SCAN", "program": "The DFT code for the forces and phonopy 4.13 for the interpolation, with our own scripts for the force constants and sums", "known_error": "In our tests of r²SCAN on insulators without moments, the highest optical frequency at Γ, without any longitudinal shift, was typically 1.3% from the measured one (91 crystals) and the entropy at 298 K 1.2% (62), with nine in ten within about 6 and 4%, but one soft polar mode was 30% too low."}, "notes": ["The force constants are from frozen waves at 8 distinct wavevectors, on a superlattice that is at least 13 Å across.", "The LO–TO splitting is from Born charges and ε∞ found by perturbation theory with r²SCAN.", "The optical frequencies at Γ are without the shift of the longitudinal modes.", "The sums over the modes are given whether or not the crystal survives to each temperature, and leave out anharmonicity and thermal expansion.", "An instability between the calculated wavevectors could be missed, as could a weak one to a uniform strain.", "The Debye temperature is that of a Debye spectrum with the same mean frequency, and can lie far from the usual one, which rests on the sound waves.", "The dispersion's lines are in the reciprocal axes of the conventional cell, and run from Γ up to the wave that doubles the primitive cell. A point with * is interpolated, which is least sure for the lowest branches, and can make a real mode imaginary. At ζ = 0 the longitudinal modes have their shift for that direction. Only the lowest and the highest modes are listed, and … stands for the rest.", "Wavevectors q are in the reciprocal axes of the conventional cell.", "The remaining notes are on the crystal's structure and ground state.", "In a wide-gap oxide of Ti, V, Nb, Ta, Mo or W, the gap in r²SCAN is typically 0 to 15% below the measured edge of absorption, by our tests."], "values": {"has_imaginary_modes": false, "highest_frequency_cm-1": 888, "optical_frequencies_at_gamma_cm-1": [53, 69, 87, 96, 99, 124, 128, 129, 137, 140, 142, 144, 150, 159, 161, 165, 181, 183, 185, 187, 199, 206, 206, 211, 224, 227, 231, 233, 239, 241, 245, 247, 252, 261, 266, 274, 278, 279, 284, 288, 297, 301, 301, 309, 316, 317, 322, 331, 340, 342, 343, 363, 369, 380, 382, 386, 392, 412, 417, 419, 434, 435, 436, 440, 447, 447, 448, 469, 470, 475, 480, 510, 513, 533, 548, 676, 691, 696, 701, 704, 708, 719, 728, 736, 736, 744, 793, 805, 813, 829, 843, 873, 884], "highest_longitudinal_frequency_at_gamma_cm-1": 885, "frequencies_at_zone_boundary_cm-1": {"q = (0, 1/2, 0)": [34, 34, 65, 65, 89, 89, 104, 104, 128, 128, 133, 133, 140, 140, 152, 152, 161, 161, 177, 177, 185, 185, 189, 189, 193, 193, 212, 212, 216, 216, 231, 231, 236, 236, 247, 247, 261, 261, 289, 289, 292, 292, 302, 302, 309, 309, 317, 317, 319, 319, 341, 341, 352, 352, 370, 370, 383, 383, 399, 399, 420, 420, 432, 432, 439, 439, 443, 443, 463, 463, 468, 468, 485, 485, 508, 508, 554, 554, 684, 684, 701, 701, 714, 714, 734, 734, 737, 737, 799, 799, 816, 816, 838, 838, 879, 879], "q = (1/2, 1/2, 0)": [55, 55, 84, 84, 104, 104, 111, 111, 123, 123, 131, 131, 143, 143, 159, 159, 164, 164, 171, 171, 177, 177, 192, 192, 199, 199, 209, 209, 222, 222, 227, 227, 242, 242, 252, 252, 259, 259, 262, 262, 276, 276, 290, 290, 301, 301, 317, 317, 322, 322, 338, 338, 347, 347, 368, 368, 378, 378, 409, 409, 415, 415, 423, 423, 444, 444, 448, 448, 464, 464, 469, 469, 486, 486, 507, 507, 560, 560, 685, 685, 707, 707, 713, 713, 728, 728, 734, 734, 796, 796, 819, 819, 831, 831, 883, 883], "q = (0, 0, 1/2)": [59, 75, 79, 85, 88, 113, 114, 116, 120, 121, 134, 140, 144, 149, 158, 161, 166, 178, 181, 188, 193, 194, 197, 201, 211, 215, 218, 221, 225, 232, 237, 238, 242, 247, 256, 262, 273, 275, 277, 283, 283, 288, 303, 308, 311, 312, 316, 318, 328, 329, 344, 351, 358, 359, 376, 380, 385, 392, 396, 399, 403, 410, 414, 416, 432, 433, 435, 437, 450, 453, 464, 467, 490, 492, 504, 505, 649, 658, 674, 678, 691, 701, 705, 718, 720, 721, 730, 741, 796, 809, 810, 817, 860, 866, 873, 885], "q = (1/2, 0, 0)": [60, 62, 90, 91, 91, 92, 101, 107, 121, 121, 140, 149, 151, 151, 155, 159, 163, 164, 168, 177, 177, 178, 186, 189, 199, 201, 212, 214, 218, 219, 219, 233, 235, 237, 248, 249, 261, 265, 270, 270, 285, 287, 296, 299, 305, 305, 312, 320, 321, 326, 330, 331, 347, 348, 369, 369, 388, 388, 395, 404, 414, 414, 420, 423, 429, 436, 439, 443, 459, 464, 476, 478, 487, 492, 524, 524, 534, 561, 687, 688, 706, 707, 717, 717, 719, 732, 732, 733, 796, 799, 817, 818, 834, 836, 879, 884], "q = (1/2, 1/2, 1/2)": [64, 64, 95, 95, 110, 110, 113, 113, 124, 124, 130, 130, 142, 142, 164, 164, 167, 167, 183, 183, 186, 186, 189, 189, 204, 204, 217, 217, 229, 229, 248, 248, 252, 252, 261, 261, 268, 268, 284, 284, 289, 289, 295, 295, 312, 312, 319, 319, 329, 329, 348, 348, 363, 363, 368, 368, 382, 382, 392, 392, 406, 406, 416, 416, 429, 429, 441, 441, 454, 454, 463, 463, 502, 502, 517, 517, 651, 651, 671, 671, 691, 691, 710, 710, 728, 728, 745, 745, 796, 796, 806, 806, 855, 855, 881, 881], "q = (1/2, 0, 1/2)": [67, 69, 96, 97, 101, 101, 110, 111, 128, 128, 131, 133, 150, 152, 157, 157, 167, 168, 179, 182, 188, 190, 192, 197, 211, 212, 217, 220, 220, 221, 235, 236, 246, 246, 262, 263, 269, 271, 275, 276, 294, 295, 301, 302, 315, 318, 322, 323, 331, 335, 353, 356, 359, 362, 364, 373, 383, 383, 394, 395, 406, 408, 411, 414, 424, 428, 434, 434, 449, 453, 465, 470, 502, 503, 515, 516, 652, 652, 664, 665, 695, 698, 712, 714, 724, 726, 745, 746, 799, 800, 809, 809, 864, 865, 871, 873], "q = (0, 1/2, 1/2)": [74, 74, 103, 103, 106, 106, 112, 112, 129, 129, 143, 143, 150, 150, 152, 152, 171, 171, 172, 172, 189, 189, 191, 191, 216, 216, 221, 221, 228, 228, 239, 239, 245, 245, 250, 250, 275, 275, 279, 279, 292, 292, 302, 302, 308, 308, 312, 312, 335, 335, 342, 342, 367, 367, 372, 372, 389, 389, 400, 400, 405, 405, 412, 412, 434, 434, 442, 442, 454, 454, 463, 463, 495, 495, 504, 504, 657, 657, 666, 666, 696, 696, 712, 712, 726, 726, 734, 734, 803, 803, 812, 812, 864, 864, 874, 874]}, "dispersion_cm-1": {"(ζ, 0, 0)": {"ζ = 0": [0, 0, 0, 53, 69, 87, 96, 101, 124, 128, 129, 137, 140, 142, 144, 150, 159, "…", 829, 831, 843, 873, 884], "ζ = 1/4*": [40, 52, 61, 75, 91, 97, 112, 115, 116, 122, 127, 130, 139, 142, 146, "…", 826, 833, 840, 877, 884], "ζ = 1/2": [60, 62, 90, 91, 91, 92, 101, 107, 121, 121, 140, 149, 151, 151, 155, "…", 818, 834, 836, 879, 884]}, "(0, ζ, 0)": {"ζ = 0": [0, 0, 0, 53, 69, 87, 96, 99, 124, 127, 129, 137, 140, 142, 144, 150, 159, "…", 821, 830, 843, 874, 884], "ζ = 1/4*": [16, 37, 48, 72, 76, 82, 95, 99, 119, 127, 132, 133, 138, 144, 145, "…", 819, 833, 842, 876, 882], "ζ = 1/2": [34, 34, 65, 65, 89, 89, 104, 104, 128, 128, 133, 133, 140, 140, 152, 152, 161, 161, 177, 177, 185, 185, 189, 189, 193, 193, 212, 212, 216, 216, "…", 737, 737, 799, 799, 816, 816, 838, 838, 879, 879]}, "(0, 0, ζ)": {"ζ = 0": [0, 0, 0, 53, 70, 87, 96, 100, 124, 129, 129, 137, 140, 142, 150, 152, 161, "…", 829, 843, 851, 873, 885], "ζ = 1/4*": [36, 52, 66, 74, 86, 101, 103, 110, 119, 125, 132, 138, 144, 150, 152, "…", 822, 845, 861, 878, 887], "ζ = 1/2": [59, 75, 79, 85, 88, 113, 114, 116, 120, 121, 134, 140, 144, 149, 158, "…", 817, 860, 866, 873, 885]}}, "density_of_states": {"bin_width_cm-1": 50, "percent_of_modes": [0, 5, 9, 10, 11, 9, 10, 7, 9, 6, 3, 1, 1, 3, 7, 1, 4, 3]}, "mean_frequency_cm-1": 377, "mean_frequency_by_element_cm-1": {"Sr": 139, "Ca": 197, "Ti": 309, "Ge": 301, "O": 447}, "debye_temperature_of_the_mean_frequency_K": 723, "widest_gap_cm-1": 44, "branch_groups": [{"branches": 88, "range_cm-1": [0, 749], "kinetic_energy_percent": {"O": 60, "Ti": 13, "Ge": 13}}, {"branches": 8, "range_cm-1": [793, 888], "kinetic_energy_percent": {"O": 92}}], "zero_point_energy_meV_per_atom": 70.1, "vibrational_free_energy_meV_per_atom": {"50 K": 70, "100 K": 69, "200 K": 60, "298 K": 44, "600 K": -39, "1000 K": -204}, "vibrational_entropy_J_per_K_mol_atoms": {"50 K": 1.0, "100 K": 4.3, "200 K": 12.0, "298 K": 18.7, "600 K": 33.4, "1000 K": 45.5}, "isochoric_heat_capacity_J_per_K_mol_atoms": {"50 K": 2.5, "100 K": 7.5, "200 K": 14.8, "298 K": 18.7, "600 K": 22.9, "1000 K": 24.2}, "isochoric_specific_heat_at_298_K_J_per_g_K": 0.565, "mean_on_site_force_constant_N_per_m": {"Sr": 131, "Ca": 110, "Ti": 339, "Ge": 572, "O": 235}, "rms_displacement_along_one_axis_at_298_K_Å": {"Sr": 0.096, "Ca": 0.093, "Ti": 0.069, "Ge": 0.064, "O": 0.086}, "rms_displacement_along_one_axis_at_0_K_Å": {"Sr": 0.042, "Ca": 0.051, "Ti": 0.039, "Ge": 0.034, "O": 0.057}, "rms_displacement_by_axis_at_298_K_Å": {"Sr": {"a": 0.103, "b": 0.069, "c": 0.128}, "Ca": {"a": 0.093, "b": 0.075, "c": 0.118}, "Ti": {"a": 0.071, "b": 0.068, "c": 0.069}, "Ge": {"a": 0.063, "b": 0.061, "c": 0.068}, "O": {"a": 0.087, "b": 0.081, "c": 0.09}}}, "structure": {"cell": {"a": 6.735, "b": 8.977, "c": 7.19, "beta": 113.66}, "sites": [["Sr", "2a", 0.248, 0, 0.0056], ["Ca", "2a", 0.2493, 0.3458, 0.5018], ["Ti", "2a", 0.2441, 0.6729, 0.7568], ["Ti", "2a", 0.2561, 0.6686, 0.2636], ["Ge", "2a", 0.2511, 0.356, 0.001], ["Ge", "2a", 0.2507, 0.9876, 0.5023], ["O", "2a", 0.05, 0.2383, 0.8344], ["O", "2a", 0.0655, 0.1117, 0.3301], ["O", "2a", 0.1388, 0.8773, 0.6378], ["O", "2a", 0.1596, 0.4618, 0.1558], ["O", "2a", 0.25, 0.604, 0.5], ["O", "2a", 0.2499, 0.7288, 0.9998], ["O", "2a", 0.3424, 0.4627, 0.8467], ["O", "2a", 0.3625, 0.876, 0.3674], ["O", "2a", 0.4363, 0.1136, 0.6704], ["O", "2a", 0.4502, 0.2372, 0.167]], "relaxed_in": "r²SCAN", "starting_structure": "a calculated one from the Materials Project"}, "ground_state": {"method": "r²SCAN", "program": "dft", "energy_above_hull_meV_per_atom": 0, "magnetic_order": "none"}, "notes_on_the_results": {"notes": ["The zone's boundary is listed only where a wave doubles the cell. The softest mode there has 47% of its kinetic energy on Sr, 20% on O, 13% on Ge and 13% on Ti, and moves the atoms mostly along c. Sr moves furthest."]}, "run_times": {"this_property": ["r²SCAN single point, 433 runs: from 16 s (32 atoms, 48 k-points) to 2.2 min (64 atoms, 24 k-points) on 16 vCPUs, summing to 6.3 h.", "r²SCAN DFPT permittivity and Born charges with their ground state (32 atoms, 24 k-points, further k-points of its own for the field's response): 10 min on 4 vCPUs (AMD EPYC 7R43).", "phonopy, phonon spectrum and thermal properties from given force constants (32 atoms): 28 s on 4 vCPUs (Intel Xeon).", "phonopy, phonon density of states from given force constants (32 atoms): 10 s on 4 vCPUs (Intel Xeon).", "phonopy, phonon dispersion from given force constants (32 atoms): 2 s on 4 vCPUs (Intel Xeon).", "Together these used 101 vCPU-hours."]}}